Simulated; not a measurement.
{"formula": "InIrF6", "space_group": "C2/m", "property": "Bader charges", "method": {"name": "r²SCAN+rVV10, with Bader's analysis of the density", "program": "our DFT code", "known_error": "In our tests on over 100 crystals, our DFT code's and VASP's mean charges of an element differed by 0.01 e in the median, and by about 0.3 e at most, in perchlorates, where our DFT code's match a calculation with all the electrons."}, "notes": ["A Bader charge is not an oxidation state: in a salt it's usually smaller, and in an alloy it also counts how the atoms share the space.", "Our own script averages the atoms' charges, and gives any maximum of the density on a bond between two like atoms of a non-metal or metalloid to those atoms.", "The values leave out spin–orbit coupling.", "The remaining notes are on the crystal's structure and ground state.", "In our tests on compounds of Rh, Ir, Pd, Pt or Au with oxygen or a halogen, the gap in r²SCAN+rVV10 was typically 30 to 50% narrower than HSE06's, which may itself be too wide.", "With spin–orbit coupling a gap in r²SCAN+rVV10 is usually too narrow, so it needn't be nearer the real one than the gap without."], "values": {"mean_charges_e": {"In": 2.22, "Ir": 1.78, "F": -0.67}, "mean_basin_volumes_Å3": {"In": 11.4, "Ir": 14.0, "F": 13.2}}, "structure": {"cell": {"a": 5.175, "b": 8.023, "c": 5.163, "beta": 102.35}, "sites": [["In", "2a", 0, 0, 0], ["Ir", "2d", 0, 0.5, 0.5], ["F", "4i", 0.2193, 0, 0.7115], ["F", "8j", 0.2213, 0.3426, 0.7598]], "relaxed_in": "r²SCAN+rVV10", "starting_structure": "a calculated one from the Alexandria database"}, "ground_state": {"method": "r²SCAN+rVV10", "program": "our DFT code", "energy_above_hull_meV_per_atom": 77, "magnetic_order": "none"}, "run_times": {"this_property": ["Our DFT code, r²SCAN+rVV10 single point with Bader charges (8 atoms, 392 k-points): 19 s on 4 vCPUs (AMD EPYC)."]}}